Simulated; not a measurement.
{"material": "amorphous In₀.₆Pr₀.₄O₁.₅ on 4H-SiC", "family": "amorphous insulators on GaN and silicon carbide", "design": {"channel": "4H-SiC", "host": "In", "guest": "Pr", "share": 0.4, "nitrogen": 0}, "what": "one periodic stack of amorphous In₀.₆Pr₀.₄O₁.₅ and 4H-SiC(0001), with two interfaces", "formula": "In24Pr16C120H24O72Si120", "method": "Quenched from the melt with the learned potential PET-MAD, and partly relaxed in r²SCAN (our DFT code) with the channel's inner planes held. The barriers use this stack's line-up, HSE06 edges for the channel, and dielectric-dependent PBE0 edges for the vibrating glass. The channel is two mirrored halves, whose backs are capped with hydrogen and face each other across a gap.", "check_against_measurements": {"summary": "Barriers for holes were compared with 18 photoemission values from three groups, mostly of simple oxides on GaN. A change of insulator within one group's values was 0.63 eV off, against 1.03 eV for predicting no change, but among the metal oxides alone it was hardly better than predicting no change. Barriers for electrons failed the same check (1.6 eV off, no better than no change), and oxynitrides, the interface's own dipole and the other properties are unchecked.", "properties": {"barrier for holes": {"bar": "missed, with an error in a change of 0.63 eV, where 0.5 was allowed and predicting no change gives 1.03", "least_change_taken_as_resolved": "0.65 eV"}}, "failed": {"barrier for electrons": "an error in a change of 1.63 eV, against a bar of 0.50 and 1.60 for predicting no change"}}, "known_limit": "Against 12 measured cases on GaN and SiC, ten of this method's conduction edges were within about 0.8 eV, as often high as low. MgO's was about 3 eV too low, and that of an oxide of Al and Ti 1.5 eV too high. So a change in the barrier for electrons between insulators was no better than predicting none. Where our DFT code holds a lanthanide's 4f shell in the core, it uses pslibrary's PAW files with an added f projector. That projector was set by agreement with VASP, so a repeat in VASP isn't wholly independent.", "caveats": ["The learned potential treated Pr as La. DFT has Pr with its 4f shell in the core, so the edges leave out any 4f levels.", "By our own rule, a cell is partly crystallised if its cations' strongest Bragg peak is over half a perfect crystal's. Glassy ones have 0.15 to 0.4 of it, and some lie between.", "The hybrid's gaps of these glasses can miss those of real films by about 2 eV either way. Silica's is 9.9 eV against a measured 8.9 (Afanas'ev and Stesmans, 2000), and MgO's barriers on GaN are 2.3 eV for holes and 0.1 for electrons, against a measured 1.2 and 2.8 (Supardan and colleagues, 2019)."], "quench_ps": 13.8, "partly_crystallised": false, "strongest_bragg_peak_of_the_cations": 0.221, "barriers_ev": {"electrons": null, "holes": null}, "r2scan_gap_at_one_k_point_ev": 0.003, "largest_force_left_ev_angstrom": 0.041, "structure_from_learned_potential": {"lattice_angstrom": [[9.228, 5.328, 0.0], [-9.228, 5.328, 0.0], [0.0, 0.0, 46.165]], "sites_fractional": [["Si", 0.9983, 0.5002, 0.594], ["Si", 0.1645, 0.8348, 0.5945], ["Si", 0.0, 0.0035, 0.5958], ["Si", 0.1647, 0.334, 0.5936], ["Si", 0.3337, 0.6696, 0.5956], ["Si", 0.3311, 0.1703, 0.5929], ["Si", 0.4989, 0.5043, 0.5936], ["Si", 0.6658, 0.8374, 0.595], ["Si", 0.4986, 0.0048, 0.5933], ["Si", 0.6647, 0.3351, 0.5926], ["Si", 0.8298, 0.6677, 0.593], ["Si", 0.8332, 0.1689, 0.5935], ["C", 0.166, 0.668, 0.5809], ["C", 0.3301, 0.0014, 0.5799], ["C", 0.1641, 0.1674, 0.5796], ["C", 0.3323, 0.503, 0.5802], ["C", 0.4993, 0.836, 0.5805], ["C", 0.4992, 0.3369, 0.5795], ["C", 0.6652, 0.6707, 0.58], ["C", 0.833, 0.0016, 0.5807], ["C", 0.6667, 0.1694, 0.5794], ["C", 0.8327, 0.5018, 0.5796], ["C", 0.9985, 0.8353, 0.5805], ["C", 0.9986, 0.3354, 0.5796], ["Si", 0.1667, 0.6668, 0.5398], ["Si", 0.3323, 0.9998, 0.5393], ["Si", 0.1657, 0.1664, 0.5393], ["Si", 0.3331, 0.5007, 0.5396], ["Si", 0.4998, 0.8334, 0.5397], ["Si", 0.4997, 0.334, 0.539], ["Si", 0.6663, 0.6677, 0.5393], ["Si", 0.8334, 0.0001, 0.5397], ["Si", 0.6668, 0.167, 0.539], ["Si", 0.8335, 0.5003, 0.5391], ["Si", 1.0, 0.8341, 0.5397], ["Si", 0.9997, 0.3337, 0.5392], ["C", 0.1667, 0.5, 0.5256], ["C", 0.3333, 0.8333, 0.5256], ["C", 0.1667, 1.0, 0.5256], ["C", 0.3333, 0.3333, 0.5256], ["C", 0.5, 0.6667, 0.5256], ["C", 0.5, 0.1667, 0.5256], ["C", 0.6667, 0.5, 0.5256], ["C", 0.8333, 0.8333, 0.5256], ["C", 0.6667, 1.0, 0.5256], ["C", 0.8333, 0.3333, 0.5256], ["C", 0.0, 0.6667, 0.5256], ["C", 0.0, 0.1667, 0.5256], ["Si", 0.1667, 0.5, 0.4845], ["Si", 0.3333, 0.8333, 0.4845], ["Si", 0.1667, 1.0, 0.4845], ["Si", 0.3333, 0.3333, 0.4845], ["Si", 0.5, 0.6667, 0.4845], ["Si", 0.5, 0.1667, 0.4845], ["Si", 0.6667, 0.5, 0.4845], ["Si", 0.8333, 0.8333, 0.4845], ["Si", 0.6667, 1.0, 0.4845], ["Si", 0.8333, 0.3333, 0.4845], ["Si", 0.0, 0.6667, 0.4845], ["Si", 0.0, 0.1667, 0.4845], ["C", 0.1667, 0.6667, 0.4709], ["C", 0.3333, 0.0, 0.4709], ["C", 0.1667, 0.1667, 0.4709], ["C", 0.3333, 0.5, 0.4709], ["C", 0.5, 0.8333, 0.4709], ["C", 0.5, 0.3333, 0.4709], ["C", 0.6667, 0.6667, 0.4709], ["C", 0.8333, 0.0, 0.4709], ["C", 0.6667, 0.1667, 0.4709], ["C", 0.8333, 0.5, 0.4709], ["C", 0.0, 0.8333, 0.4709], ["C", 0.0, 0.3333, 0.4709], ["Si", 0.1667, 0.6667, 0.43], ["Si", 0.3333, 0.0, 0.43], ["Si", 0.1667, 0.1667, 0.43], ["Si", 0.3333, 0.5, 0.43], ["Si", 0.5, 0.8333, 0.43], ["Si", 0.5, 0.3333, 0.43], ["Si", 0.6667, 0.6667, 0.43], ["Si", 0.8333, 0.0, 0.43], ["Si", 0.6667, 0.1667, 0.43], ["Si", 0.8333, 0.5, 0.43], ["Si", 0.0, 0.8333, 0.43], ["Si", 0.0, 0.3333, 0.43], ["C", 1.0, 0.5, 0.4165], ["C", 0.1667, 0.8333, 0.4165], ["C", 0.0, 0.0, 0.4165], ["C", 0.1667, 0.3333, 0.4165], ["C", 0.3333, 0.6667, 0.4165], ["C", 0.3333, 0.1667, 0.4165], ["C", 0.5, 0.5, 0.4165], ["C", 0.6667, 0.8333, 0.4165], ["C", 0.5, 1.0, 0.4165], ["C", 0.6667, 0.3333, 0.4165], ["C", 0.8333, 0.6667, 0.4165], ["C", 0.8333, 0.1667, 0.4165], ["Si", 1.0, 0.5, 0.3755], ["Si", 0.1667, 0.8333, 0.3755], ["Si", 0.0, 0.0, 0.3755], ["Si", 0.1667, 0.3333, 0.3755], ["Si", 0.3333, 0.6667, 0.3755], ["Si", 0.3333, 0.1667, 0.3755], ["Si", 0.5, 0.5, 0.3755], ["Si", 0.6667, 0.8333, 0.3755], ["Si", 0.5, 1.0, 0.3755], ["Si", 0.6667, 0.3333, 0.3755], ["Si", 0.8333, 0.6667, 0.3755], ["Si", 0.8333, 0.1667, 0.3755], ["C", 0.1667, 0.6667, 0.3618], ["C", 0.3333, 0.0, 0.3618], ["C", 0.1667, 0.1667, 0.3618], ["C", 0.3333, 0.5, 0.3618], ["C", 0.5, 0.8333, 0.3618], ["C", 0.5, 0.3333, 0.3618], ["C", 0.6667, 0.6667, 0.3618], ["C", 0.8333, 0.0, 0.3618], ["C", 0.6667, 0.1667, 0.3618], ["C", 0.8333, 0.5, 0.3618], ["C", 0.0, 0.8333, 0.3618], ["C", 0.0, 0.3333, 0.3618], ["H", 0.1667, 0.6667, 0.3386], ["H", 0.3333, 0.0, 0.3386], ["H", 0.1667, 0.1667, 0.3386], ["H", 0.3333, 0.5, 0.3386], ["H", 0.5, 0.8333, 0.3386], ["H", 0.5, 0.3333, 0.3386], ["H", 0.6667, 0.6667, 0.3386], ["H", 0.8333, 0.0, 0.3386], ["H", 0.6667, 0.1667, 0.3386], ["H", 0.8333, 0.5, 0.3386], ["H", 0.0, 0.8333, 0.3386], ["H", 0.0, 0.3333, 0.3386], ["Si", 0.9976, 0.4968, 0.0003], ["Si", 0.1684, 0.8353, 0.9996], ["Si", 0.0004, 0.9984, 0.9995], ["Si", 0.1641, 0.3313, 0.9991], ["Si", 0.3318, 0.6646, 0.9988], ["Si", 0.3299, 0.1631, 0.9995], ["Si", 0.5025, 0.498, 0.9999], ["Si", 0.6685, 0.8321, 0.999], ["Si", 0.5007, 0.002, 0.9988], ["Si", 0.666, 0.3304, 0.0001], ["Si", 0.8379, 0.665, 0.9999], ["Si", 0.8345, 0.167, 0.0003], ["C", 0.1661, 0.6663, 0.0129], ["C", 0.3335, 0.9998, 0.0137], ["C", 0.1654, 0.1655, 0.0134], ["C", 0.3339, 0.4989, 0.0128], ["C", 0.4997, 0.8321, 0.0125], ["C", 0.4984, 0.3298, 0.0133], ["C", 0.6687, 0.6655, 0.0132], ["C", 0.8341, 0.9991, 0.0132], ["C", 0.6674, 0.1656, 0.0139], ["C", 0.8321, 0.4969, 0.0142], ["C", 0.002, 0.8339, 0.0137], ["C", 0.0004, 0.3328, 0.0141], ["Si", 0.1667, 0.6668, 0.0541], ["Si", 0.3333, 1.0, 0.0543], ["Si", 0.1663, 0.1664, 0.0542], ["Si", 0.3334, 0.5, 0.054], ["Si", 0.4999, 0.8331, 0.0537], ["Si", 0.4996, 0.3325, 0.0543], ["Si", 0.667, 0.6666, 0.0541], ["Si", 0.8334, 0.9997, 0.0542], ["Si", 0.6667, 0.1664, 0.0544], ["Si", 0.833, 0.4993, 0.0546], ["Si", 0.0005, 0.8337, 0.0544], ["Si", 0.0001, 0.3332, 0.0545], ["C", 0.1667, 0.5, 0.0681], ["C", 0.3333, 0.8333, 0.0681], ["C", 0.1667, 1.0, 0.0681], ["C", 0.3333, 0.3333, 0.0681], ["C", 0.5, 0.6667, 0.0681], ["C", 0.5, 0.1667, 0.0681], ["C", 0.6667, 0.5, 0.0681], ["C", 0.8333, 0.8333, 0.0681], ["C", 0.6667, 1.0, 0.0681], ["C", 0.8333, 0.3333, 0.0681], ["C", 0.0, 0.6667, 0.0681], ["C", 0.0, 0.1667, 0.0681], ["Si", 0.1667, 0.5, 0.1091], ["Si", 0.3333, 0.8333, 0.1091], ["Si", 0.1667, 1.0, 0.1091], ["Si", 0.3333, 0.3333, 0.1091], ["Si", 0.5, 0.6667, 0.1091], ["Si", 0.5, 0.1667, 0.1091], ["Si", 0.6667, 0.5, 0.1091], ["Si", 0.8333, 0.8333, 0.1091], ["Si", 0.6667, 1.0, 0.1091], ["Si", 0.8333, 0.3333, 0.1091], ["Si", 0.0, 0.6667, 0.1091], ["Si", 0.0, 0.1667, 0.1091], ["C", 0.1667, 0.6667, 0.1227], ["C", 0.3333, 0.0, 0.1227], ["C", 0.1667, 0.1667, 0.1227], ["C", 0.3333, 0.5, 0.1227], ["C", 0.5, 0.8333, 0.1227], ["C", 0.5, 0.3333, 0.1227], ["C", 0.6667, 0.6667, 0.1227], ["C", 0.8333, 0.0, 0.1227], ["C", 0.6667, 0.1667, 0.1227], ["C", 0.8333, 0.5, 0.1227], ["C", 0.0, 0.8333, 0.1227], ["C", 0.0, 0.3333, 0.1227], ["Si", 0.1667, 0.6667, 0.1636], ["Si", 0.3333, 0.0, 0.1636], ["Si", 0.1667, 0.1667, 0.1636], ["Si", 0.3333, 0.5, 0.1636], ["Si", 0.5, 0.8333, 0.1636], ["Si", 0.5, 0.3333, 0.1636], ["Si", 0.6667, 0.6667, 0.1636], ["Si", 0.8333, 0.0, 0.1636], ["Si", 0.6667, 0.1667, 0.1636], ["Si", 0.8333, 0.5, 0.1636], ["Si", 0.0, 0.8333, 0.1636], ["Si", 0.0, 0.3333, 0.1636], ["C", 1.0, 0.5, 0.1771], ["C", 0.1667, 0.8333, 0.1771], ["C", 0.0, 0.0, 0.1771], ["C", 0.1667, 0.3333, 0.1771], ["C", 0.3333, 0.6667, 0.1771], ["C", 0.3333, 0.1667, 0.1771], ["C", 0.5, 0.5, 0.1771], ["C", 0.6667, 0.8333, 0.1771], ["C", 0.5, 1.0, 0.1771], ["C", 0.6667, 0.3333, 0.1771], ["C", 0.8333, 0.6667, 0.1771], ["C", 0.8333, 0.1667, 0.1771], ["Si", 1.0, 0.5, 0.2182], ["Si", 0.1667, 0.8333, 0.2182], ["Si", 0.0, 0.0, 0.2182], ["Si", 0.1667, 0.3333, 0.2182], ["Si", 0.3333, 0.6667, 0.2182], ["Si", 0.3333, 0.1667, 0.2182], ["Si", 0.5, 0.5, 0.2182], ["Si", 0.6667, 0.8333, 0.2182], ["Si", 0.5, 1.0, 0.2182], ["Si", 0.6667, 0.3333, 0.2182], ["Si", 0.8333, 0.6667, 0.2182], ["Si", 0.8333, 0.1667, 0.2182], ["C", 0.1667, 0.6667, 0.2318], ["C", 0.3333, 0.0, 0.2318], ["C", 0.1667, 0.1667, 0.2318], ["C", 0.3333, 0.5, 0.2318], ["C", 0.5, 0.8333, 0.2318], ["C", 0.5, 0.3333, 0.2318], ["C", 0.6667, 0.6667, 0.2318], ["C", 0.8333, 0.0, 0.2318], ["C", 0.6667, 0.1667, 0.2318], ["C", 0.8333, 0.5, 0.2318], ["C", 0.0, 0.8333, 0.2318], ["C", 0.0, 0.3333, 0.2318], ["H", 0.1667, 0.6667, 0.255], ["H", 0.3333, 0.0, 0.255], ["H", 0.1667, 0.1667, 0.255], ["H", 0.3333, 0.5, 0.255], ["H", 0.5, 0.8333, 0.255], ["H", 0.5, 0.3333, 0.255], ["H", 0.6667, 0.6667, 0.255], ["H", 0.8333, 0.0, 0.255], ["H", 0.6667, 0.1667, 0.255], ["H", 0.8333, 0.5, 0.255], ["H", 0.0, 0.8333, 0.255], ["H", 0.0, 0.3333, 0.255], ["O", 0.8346, 0.1708, 0.6287], ["O", 0.5369, 0.8074, 0.8155], ["O", 0.9653, 0.2117, 0.8544], ["O", 0.9895, 0.4967, 0.6297], ["O", 0.8577, 0.8799, 0.7835], ["O", 0.6674, 0.3767, 0.9096], ["Pr", 0.8915, 0.0775, 0.6719], ["In", 0.9126, 0.8654, 0.8791], ["O", 0.4313, 0.1744, 0.6823], ["O", 0.3885, 0.5412, 0.7843], ["O", 0.5417, 0.8914, 0.8797], ["O", 0.8532, 0.6636, 0.9654], ["In", 0.0961, 0.6665, 0.936], ["O", 0.3075, 0.0317, 0.7815], ["O", 0.9912, 0.4916, 0.965], ["O", 0.1356, 0.6621, 0.6852], ["O", 0.0833, 0.5364, 0.7947], ["In", 0.3291, 0.477, 0.9402], ["O", 0.4709, 0.6292, 0.9107], ["Pr", 0.8338, 0.5055, 0.784], ["Pr", 0.2129, 0.2826, 0.8715], ["O", 0.0131, 0.8206, 0.8439], ["O", 0.5055, 0.5115, 0.6289], ["In", 0.48, 0.2611, 0.9335], ["Pr", 0.6413, 0.3835, 0.8595], ["In", 0.5515, 0.852, 0.7333], ["O", 0.3492, 0.0832, 0.9038], ["Pr", 0.4796, 0.8831, 0.6649], ["O", 0.6657, 0.8414, 0.6307], ["O", 0.8412, 0.1743, 0.9651], ["In", 0.2375, 0.8713, 0.7448], ["O", 0.8688, 0.4673, 0.8359], ["O", 0.1595, 0.2109, 0.6834], ["O", 0.1458, 0.9751, 0.7226], ["O", 0.2076, 0.5257, 0.8471], ["O", 0.7569, 0.8616, 0.9089], ["O", 0.3333, 0.1797, 0.6278], ["O", 0.3374, 0.6743, 0.6307], ["O", 0.6019, 0.3077, 0.797], ["Pr", 0.1918, 0.0201, 0.6658], ["Pr", 0.5097, 0.8544, 0.931], ["In", 0.3077, 0.6779, 0.8125], ["O", 0.913, 0.8054, 0.6797], ["O", 0.662, 0.3266, 0.9646], ["Pr", 0.0642, 0.648, 0.8688], ["O", 0.0511, 0.0721, 0.9029], ["In", 0.9628, 0.5123, 0.711], ["O", 0.5936, 0.133, 0.8509], ["O", 0.9823, 0.4903, 0.9068], ["O", 0.3985, 0.2981, 0.7406], ["O", 0.5063, 0.4917, 0.9643], ["In", 0.6946, 0.7032, 0.6597], ["In", 0.9967, 0.3726, 0.8261], ["O", 0.8202, 0.6599, 0.6283], ["Pr", 0.5508, 0.688, 0.8627], ["In", 0.5073, 0.5108, 0.7256], ["O", 0.3542, 0.5671, 0.7138], ["In", 0.7466, 0.0757, 0.8697], ["O", 0.8637, 0.3682, 0.7458], ["O", 0.1555, 0.1352, 0.823], ["O", 0.3231, 0.6572, 0.9629], ["O", 0.5005, 0.0094, 0.9642], ["O", 0.7733, 0.1413, 0.9119], ["In", 0.1743, 0.1835, 0.7273], ["O", 0.1596, 0.3333, 0.6281], ["In", 0.1742, 0.9482, 0.8168], ["O", 0.7896, 0.9187, 0.8495], ["Pr", 0.5498, 0.0556, 0.801], ["O", 0.0039, 0.9981, 0.9637], ["Pr", 0.8859, 0.8201, 0.7309], ["O", 0.3184, 0.1538, 0.9639], ["O", 0.4161, 0.9279, 0.7151], ["O", 0.01, 0.7864, 0.9101], ["Pr", 0.2147, 0.4741, 0.6665], ["O", 0.4381, 0.4007, 0.8436], ["In", 0.9255, 0.0381, 0.816], ["O", 0.6612, 0.3353, 0.6281], ["O", 0.7298, 0.6312, 0.8736], ["O", 0.6811, 0.5899, 0.756], ["O", 0.1728, 0.8428, 0.9639], ["O", 0.1582, 0.8341, 0.63], ["Pr", 0.2053, 0.5267, 0.7527], ["O", 0.4969, 0.0142, 0.6278], ["In", 0.5014, 0.3438, 0.6537], ["Pr", 0.5799, 0.1959, 0.7184], ["O", 0.0043, 0.0086, 0.6308], ["O", 0.6766, 0.8341, 0.9638], ["O", 0.0157, 0.6807, 0.7447], ["O", 0.9229, 0.0565, 0.7244], ["O", 0.2637, 0.7698, 0.9032], ["In", 0.3947, 0.9611, 0.876], ["O", 0.35, 0.3354, 0.9118], ["O", 0.8521, 0.1787, 0.7996], ["O", 0.3352, 0.7777, 0.7696], ["O", 0.6847, 0.1269, 0.6826], ["O", 0.1582, 0.3297, 0.964], ["In", 0.8799, 0.0459, 0.9351], ["O", 0.9816, 0.3429, 0.6867], ["O", 0.1161, 0.2791, 0.7604], ["O", 0.6475, 0.068, 0.7532], ["O", 0.3011, 0.8636, 0.8351], ["In", 0.8231, 0.3325, 0.9347], ["Pr", 0.3787, 0.3144, 0.7939], ["In", 0.88, 0.178, 0.7539], ["O", 0.5701, 0.5147, 0.6838], ["In", 0.9829, 0.6666, 0.6558], ["O", 0.6567, 0.8408, 0.691], ["Pr", 0.7062, 0.6348, 0.9286], ["In", 0.6179, 0.7376, 0.7803], ["O", 0.8068, 0.4786, 0.6811], ["In", 0.8089, 0.3145, 0.6558], ["In", 0.1571, 0.9923, 0.9323]]}, "structure_after_r2scan": {"lattice_angstrom": [[9.228, 5.328, 0.0], [-9.228, 5.328, 0.0], [0.0, 0.0, 46.165]], "sites_fractional": [["Si", 0.9992, 0.4999, 0.5943], ["Si", 0.1656, 0.8353, 0.5949], ["Si", 0.0008, 0.0039, 0.5961], ["Si", 0.1659, 0.3342, 0.5941], ["Si", 0.3344, 0.6694, 0.5962], ["Si", 0.3319, 0.1703, 0.5932], ["Si", 0.4997, 0.5042, 0.5941], ["Si", 0.6665, 0.8375, 0.5953], ["Si", 0.4994, 0.0052, 0.5938], ["Si", 0.6655, 0.3348, 0.593], ["Si", 0.8308, 0.6676, 0.5933], ["Si", 0.8341, 0.1684, 0.5939], ["C", 0.166, 0.6675, 0.5812], ["C", 0.33, 0.0008, 0.58], ["C", 0.164, 0.1664, 0.5797], ["C", 0.3323, 0.5023, 0.5805], ["C", 0.4988, 0.8351, 0.5809], ["C", 0.4992, 0.336, 0.5798], ["C", 0.6652, 0.6699, 0.5803], ["C", 0.8328, 0.0007, 0.5808], ["C", 0.6668, 0.1686, 0.5797], ["C", 0.8327, 0.501, 0.5799], ["C", 0.9984, 0.8346, 0.5807], ["C", 0.9985, 0.3343, 0.5798], ["Si", 0.1672, 0.6672, 0.54], ["Si", 0.3327, 0.0001, 0.5394], ["Si", 0.1661, 0.1666, 0.5394], ["Si", 0.3336, 0.5011, 0.5397], ["Si", 0.5001, 0.8337, 0.5399], ["Si", 0.5001, 0.3343, 0.5392], ["Si", 0.6667, 0.6679, 0.5395], ["Si", 0.8338, 0.0003, 0.5398], ["Si", 0.6673, 0.1673, 0.5392], ["Si", 0.8339, 0.5004, 0.5393], ["Si", 0.0004, 0.8344, 0.5398], ["Si", 0.0002, 0.3339, 0.5393], ["C", 0.1667, 0.5, 0.5256], ["C", 0.3333, 0.8333, 0.5256], ["C", 0.1667, 1.0, 0.5256], ["C", 0.3333, 0.3333, 0.5256], ["C", 0.5, 0.6667, 0.5256], ["C", 0.5, 0.1667, 0.5256], ["C", 0.6667, 0.5, 0.5256], ["C", 0.8333, 0.8333, 0.5256], ["C", 0.6667, 1.0, 0.5256], ["C", 0.8333, 0.3333, 0.5256], ["C", 0.0, 0.6667, 0.5256], ["C", 0.0, 0.1667, 0.5256], ["Si", 0.1667, 0.5, 0.4845], ["Si", 0.3333, 0.8333, 0.4845], ["Si", 0.1667, 1.0, 0.4845], ["Si", 0.3333, 0.3333, 0.4845], ["Si", 0.5, 0.6667, 0.4845], ["Si", 0.5, 0.1667, 0.4845], ["Si", 0.6667, 0.5, 0.4845], ["Si", 0.8333, 0.8333, 0.4845], ["Si", 0.6667, 1.0, 0.4845], ["Si", 0.8333, 0.3333, 0.4845], ["Si", 0.0, 0.6667, 0.4845], ["Si", 0.0, 0.1667, 0.4845], ["C", 0.1667, 0.6667, 0.4709], ["C", 0.3333, 0.0, 0.4709], ["C", 0.1667, 0.1667, 0.4709], ["C", 0.3333, 0.5, 0.4709], ["C", 0.5, 0.8333, 0.4709], ["C", 0.5, 0.3333, 0.4709], ["C", 0.6667, 0.6667, 0.4709], ["C", 0.8333, 0.0, 0.4709], ["C", 0.6667, 0.1667, 0.4709], ["C", 0.8333, 0.5, 0.4709], ["C", 0.0, 0.8333, 0.4709], ["C", 0.0, 0.3333, 0.4709], ["Si", 0.1667, 0.6667, 0.43], ["Si", 0.3333, 0.0, 0.43], ["Si", 0.1667, 0.1667, 0.43], ["Si", 0.3333, 0.5, 0.43], ["Si", 0.5, 0.8333, 0.43], ["Si", 0.5, 0.3333, 0.43], ["Si", 0.6667, 0.6667, 0.43], ["Si", 0.8333, 0.0, 0.43], ["Si", 0.6667, 0.1667, 0.43], ["Si", 0.8333, 0.5, 0.43], ["Si", 0.0, 0.8333, 0.43], ["Si", 0.0, 0.3333, 0.43], ["C", 1.0, 0.5, 0.4165], ["C", 0.1667, 0.8333, 0.4165], ["C", 0.0, 0.0, 0.4165], ["C", 0.1667, 0.3333, 0.4165], ["C", 0.3333, 0.6667, 0.4165], ["C", 0.3333, 0.1667, 0.4165], ["C", 0.5, 0.5, 0.4165], ["C", 0.6667, 0.8333, 0.4165], ["C", 0.5, 1.0, 0.4165], ["C", 0.6667, 0.3333, 0.4165], ["C", 0.8333, 0.6667, 0.4165], ["C", 0.8333, 0.1667, 0.4165], ["Si", 1.0, 0.5, 0.3755], ["Si", 0.1667, 0.8333, 0.3755], ["Si", 0.0, 0.0, 0.3755], ["Si", 0.1667, 0.3333, 0.3755], ["Si", 0.3333, 0.6667, 0.3755], ["Si", 0.3333, 0.1667, 0.3755], ["Si", 0.5, 0.5, 0.3755], ["Si", 0.6667, 0.8333, 0.3755], ["Si", 0.5, 1.0, 0.3755], ["Si", 0.6667, 0.3333, 0.3755], ["Si", 0.8333, 0.6667, 0.3755], ["Si", 0.8333, 0.1667, 0.3755], ["C", 0.1667, 0.6667, 0.3618], ["C", 0.3333, 0.0, 0.3618], ["C", 0.1667, 0.1667, 0.3618], ["C", 0.3333, 0.5, 0.3618], ["C", 0.5, 0.8333, 0.3618], ["C", 0.5, 0.3333, 0.3618], ["C", 0.6667, 0.6667, 0.3618], ["C", 0.8333, 0.0, 0.3618], ["C", 0.6667, 0.1667, 0.3618], ["C", 0.8333, 0.5, 0.3618], ["C", 0.0, 0.8333, 0.3618], ["C", 0.0, 0.3333, 0.3618], ["H", 0.1667, 0.6667, 0.3386], ["H", 0.3333, 0.0, 0.3386], ["H", 0.1667, 0.1667, 0.3386], ["H", 0.3333, 0.5, 0.3386], ["H", 0.5, 0.8333, 0.3386], ["H", 0.5, 0.3333, 0.3386], ["H", 0.6667, 0.6667, 0.3386], ["H", 0.8333, 0.0, 0.3386], ["H", 0.6667, 0.1667, 0.3386], ["H", 0.8333, 0.5, 0.3386], ["H", 0.0, 0.8333, 0.3386], ["H", 0.0, 0.3333, 0.3386], ["Si", 0.9981, 0.4971, 0.0002], ["Si", 0.1686, 0.8344, 0.9995], ["Si", 0.0017, 0.9984, 0.9994], ["Si", 0.1654, 0.3319, 0.9989], ["Si", 0.3322, 0.6644, 0.9983], ["Si", 0.3312, 0.1633, 0.9993], ["Si", 0.5039, 0.4986, 0.9997], ["Si", 0.6697, 0.8324, 0.9989], ["Si", 0.5016, 0.0014, 0.9981], ["Si", 0.6668, 0.3305, 0.9996], ["Si", 0.8378, 0.6658, 0.9997], ["Si", 0.8356, 0.167, 1.0], ["C", 0.1663, 0.6653, 0.0128], ["C", 0.3337, 0.9988, 0.0135], ["C", 0.1659, 0.1651, 0.0133], ["C", 0.3344, 0.4986, 0.0127], ["C", 0.4994, 0.831, 0.0123], ["C", 0.4988, 0.3295, 0.0132], ["C", 0.6683, 0.6651, 0.0134], ["C", 0.8345, 0.9987, 0.0132], ["C", 0.6672, 0.1646, 0.0136], ["C", 0.8317, 0.4963, 0.0141], ["C", 0.0019, 0.8331, 0.0138], ["C", 0.0005, 0.3322, 0.0141], ["Si", 0.1671, 0.6669, 0.054], ["Si", 0.3339, 0.0002, 0.0541], ["Si", 0.1669, 0.1668, 0.0541], ["Si", 0.3339, 0.5003, 0.0538], ["Si", 0.5001, 0.8332, 0.0536], ["Si", 0.5, 0.3328, 0.0541], ["Si", 0.6673, 0.6669, 0.0541], ["Si", 0.834, 0.0001, 0.0541], ["Si", 0.667, 0.1666, 0.0541], ["Si", 0.8331, 0.4995, 0.0544], ["Si", 0.0008, 0.8339, 0.0543], ["Si", 0.0004, 0.3335, 0.0544], ["C", 0.1667, 0.5, 0.0681], ["C", 0.3333, 0.8333, 0.0681], ["C", 0.1667, 1.0, 0.0681], ["C", 0.3333, 0.3333, 0.0681], ["C", 0.5, 0.6667, 0.0681], ["C", 0.5, 0.1667, 0.0681], ["C", 0.6667, 0.5, 0.0681], ["C", 0.8333, 0.8333, 0.0681], ["C", 0.6667, 1.0, 0.0681], ["C", 0.8333, 0.3333, 0.0681], ["C", 0.0, 0.6667, 0.0681], ["C", 0.0, 0.1667, 0.0681], ["Si", 0.1667, 0.5, 0.1091], ["Si", 0.3333, 0.8333, 0.1091], ["Si", 0.1667, 1.0, 0.1091], ["Si", 0.3333, 0.3333, 0.1091], ["Si", 0.5, 0.6667, 0.1091], ["Si", 0.5, 0.1667, 0.1091], ["Si", 0.6667, 0.5, 0.1091], ["Si", 0.8333, 0.8333, 0.1091], ["Si", 0.6667, 1.0, 0.1091], ["Si", 0.8333, 0.3333, 0.1091], ["Si", 0.0, 0.6667, 0.1091], ["Si", 0.0, 0.1667, 0.1091], ["C", 0.1667, 0.6667, 0.1227], ["C", 0.3333, 0.0, 0.1227], ["C", 0.1667, 0.1667, 0.1227], ["C", 0.3333, 0.5, 0.1227], ["C", 0.5, 0.8333, 0.1227], ["C", 0.5, 0.3333, 0.1227], ["C", 0.6667, 0.6667, 0.1227], ["C", 0.8333, 0.0, 0.1227], ["C", 0.6667, 0.1667, 0.1227], ["C", 0.8333, 0.5, 0.1227], ["C", 0.0, 0.8333, 0.1227], ["C", 0.0, 0.3333, 0.1227], ["Si", 0.1667, 0.6667, 0.1636], ["Si", 0.3333, 0.0, 0.1636], ["Si", 0.1667, 0.1667, 0.1636], ["Si", 0.3333, 0.5, 0.1636], ["Si", 0.5, 0.8333, 0.1636], ["Si", 0.5, 0.3333, 0.1636], ["Si", 0.6667, 0.6667, 0.1636], ["Si", 0.8333, 0.0, 0.1636], ["Si", 0.6667, 0.1667, 0.1636], ["Si", 0.8333, 0.5, 0.1636], ["Si", 0.0, 0.8333, 0.1636], ["Si", 0.0, 0.3333, 0.1636], ["C", 1.0, 0.5, 0.1771], ["C", 0.1667, 0.8333, 0.1771], ["C", 0.0, 0.0, 0.1771], ["C", 0.1667, 0.3333, 0.1771], ["C", 0.3333, 0.6667, 0.1771], ["C", 0.3333, 0.1667, 0.1771], ["C", 0.5, 0.5, 0.1771], ["C", 0.6667, 0.8333, 0.1771], ["C", 0.5, 1.0, 0.1771], ["C", 0.6667, 0.3333, 0.1771], ["C", 0.8333, 0.6667, 0.1771], ["C", 0.8333, 0.1667, 0.1771], ["Si", 1.0, 0.5, 0.2182], ["Si", 0.1667, 0.8333, 0.2182], ["Si", 0.0, 0.0, 0.2182], ["Si", 0.1667, 0.3333, 0.2182], ["Si", 0.3333, 0.6667, 0.2182], ["Si", 0.3333, 0.1667, 0.2182], ["Si", 0.5, 0.5, 0.2182], ["Si", 0.6667, 0.8333, 0.2182], ["Si", 0.5, 1.0, 0.2182], ["Si", 0.6667, 0.3333, 0.2182], ["Si", 0.8333, 0.6667, 0.2182], ["Si", 0.8333, 0.1667, 0.2182], ["C", 0.1667, 0.6667, 0.2318], ["C", 0.3333, 0.0, 0.2318], ["C", 0.1667, 0.1667, 0.2318], ["C", 0.3333, 0.5, 0.2318], ["C", 0.5, 0.8333, 0.2318], ["C", 0.5, 0.3333, 0.2318], ["C", 0.6667, 0.6667, 0.2318], ["C", 0.8333, 0.0, 0.2318], ["C", 0.6667, 0.1667, 0.2318], ["C", 0.8333, 0.5, 0.2318], ["C", 0.0, 0.8333, 0.2318], ["C", 0.0, 0.3333, 0.2318], ["H", 0.1667, 0.6667, 0.255], ["H", 0.3333, 0.0, 0.255], ["H", 0.1667, 0.1667, 0.255], ["H", 0.3333, 0.5, 0.255], ["H", 0.5, 0.8333, 0.255], ["H", 0.5, 0.3333, 0.255], ["H", 0.6667, 0.6667, 0.255], ["H", 0.8333, 0.0, 0.255], ["H", 0.6667, 0.1667, 0.255], ["H", 0.8333, 0.5, 0.255], ["H", 0.0, 0.8333, 0.255], ["H", 0.0, 0.3333, 0.255], ["O", 0.835, 0.1684, 0.6291], ["O", 0.5398, 0.7977, 0.8158], ["O", 0.9719, 0.2103, 0.8542], ["O", 0.9914, 0.4949, 0.63], ["O", 0.8618, 0.8715, 0.7843], ["O", 0.6689, 0.3715, 0.9087], ["Pr", 0.8912, 0.0734, 0.6722], ["In", 0.9172, 0.8584, 0.8793], ["O", 0.4275, 0.1727, 0.683], ["O", 0.3975, 0.5346, 0.7836], ["O", 0.5502, 0.8879, 0.8797], ["O", 0.8496, 0.6632, 0.9654], ["In", 0.1131, 0.6621, 0.9363], ["O", 0.3161, 0.0275, 0.7822], ["O", 0.9907, 0.4911, 0.9651], ["O", 0.139, 0.6577, 0.6853], ["O", 0.0859, 0.532, 0.7942], ["In", 0.3311, 0.4695, 0.9395], ["O", 0.4771, 0.6224, 0.9107], ["Pr", 0.8379, 0.5008, 0.7832], ["Pr", 0.2161, 0.2778, 0.8705], ["O", 0.021, 0.8138, 0.8446], ["O", 0.5062, 0.5106, 0.6295], ["In", 0.4811, 0.2485, 0.9327], ["Pr", 0.6468, 0.3806, 0.8581], ["In", 0.5606, 0.8516, 0.7325], ["O", 0.3524, 0.069, 0.9048], ["Pr", 0.483, 0.8777, 0.6643], ["O", 0.6647, 0.8399, 0.6311], ["O", 0.8435, 0.1731, 0.9648], ["In", 0.2446, 0.8669, 0.7443], ["O", 0.8751, 0.4674, 0.8358], ["O", 0.156, 0.2079, 0.6837], ["O", 0.1511, 0.9728, 0.7234], ["O", 0.2112, 0.5219, 0.8472], ["O", 0.7616, 0.8539, 0.9095], ["O", 0.3325, 0.1776, 0.6282], ["O", 0.3375, 0.672, 0.6316], ["O", 0.6037, 0.3045, 0.7984], ["Pr", 0.1899, 0.0196, 0.6654], ["Pr", 0.517, 0.8486, 0.9303], ["In", 0.3104, 0.6736, 0.8124], ["O", 0.9197, 0.8097, 0.6799], ["O", 0.6626, 0.3248, 0.9642], ["Pr", 0.0709, 0.6425, 0.8692], ["O", 0.0556, 0.0665, 0.9024], ["In", 0.9656, 0.5092, 0.7116], ["O", 0.5969, 0.1293, 0.8511], ["O", 0.9911, 0.4837, 0.9073], ["O", 0.4032, 0.2958, 0.7412], ["O", 0.5091, 0.4938, 0.9642], ["In", 0.6977, 0.7013, 0.6596], ["In", 0.9993, 0.3687, 0.8255], ["O", 0.8227, 0.6594, 0.6287], ["Pr", 0.5576, 0.6845, 0.8624], ["In", 0.5127, 0.5075, 0.7258], ["O", 0.3542, 0.5565, 0.7124], ["In", 0.7528, 0.073, 0.8692], ["O", 0.8556, 0.3603, 0.7456], ["O", 0.163, 0.1293, 0.8234], ["O", 0.3233, 0.6565, 0.9622], ["O", 0.5008, 0.0045, 0.9634], ["O", 0.7738, 0.1344, 0.9118], ["In", 0.1785, 0.1818, 0.7272], ["O", 0.1603, 0.3302, 0.6284], ["In", 0.1749, 0.938, 0.8162], ["O", 0.7969, 0.9154, 0.8497], ["Pr", 0.5496, 0.0502, 0.8012], ["O", 0.0062, 0.9965, 0.9638], ["Pr", 0.8944, 0.8174, 0.7309], ["O", 0.3195, 0.1527, 0.9638], ["O", 0.4204, 0.9222, 0.7143], ["O", 0.0175, 0.7779, 0.9095], ["Pr", 0.211, 0.4722, 0.6668], ["O", 0.4425, 0.3993, 0.8437], ["In", 0.931, 0.0347, 0.8159], ["O", 0.6621, 0.3347, 0.6285], ["O", 0.7353, 0.6271, 0.8734], ["O", 0.6918, 0.5906, 0.7556], ["O", 0.1722, 0.8383, 0.9639], ["O", 0.159, 0.8345, 0.6305], ["Pr", 0.2167, 0.5192, 0.7532], ["O", 0.4958, 0.0147, 0.6283], ["In", 0.5009, 0.3414, 0.654], ["Pr", 0.5822, 0.1888, 0.7179], ["O", 0.0033, 0.0069, 0.6312], ["O", 0.6776, 0.8336, 0.9638], ["O", 0.0197, 0.6788, 0.745], ["O", 0.9231, 0.0506, 0.7252], ["O", 0.2752, 0.761, 0.903], ["In", 0.4012, 0.9543, 0.8756], ["O", 0.3498, 0.3252, 0.9117], ["O", 0.8522, 0.1719, 0.8], ["O", 0.3404, 0.7721, 0.7695], ["O", 0.6872, 0.1219, 0.6825], ["O", 0.1595, 0.33, 0.9639], ["In", 0.8826, 0.0416, 0.935], ["O", 0.9807, 0.3389, 0.6873], ["O", 0.117, 0.2716, 0.7615], ["O", 0.6474, 0.0619, 0.754], ["O", 0.3075, 0.8595, 0.8347], ["In", 0.8258, 0.3295, 0.9344], ["Pr", 0.3816, 0.3054, 0.7941], ["In", 0.8808, 0.1741, 0.7541], ["O", 0.5771, 0.5141, 0.6842], ["In", 0.9855, 0.6648, 0.656], ["O", 0.661, 0.8396, 0.6907], ["Pr", 0.7043, 0.6235, 0.9277], ["In", 0.6238, 0.7353, 0.78], ["O", 0.8112, 0.4784, 0.6816], ["In", 0.8096, 0.3125, 0.6559], ["In", 0.1573, 0.985, 0.9322]]}, "definitions": "The barrier for holes is the channel's valence edge less the insulator's, and that for electrons is the insulator's conduction edge less the channel's. By our own rule, the glass's valence edge passes over one filled level for every 20 anions, which in oxides usually puts it 0.2 to 0.7 eV under the highest, and with nitrogen can put it further. Its conduction edge passes over up to as many empty levels that are spread over fewer than ten atoms.", "notes_on_the_results": {"why_null": "Most of this design's stacks have no gap, so charge can cross their interfaces and pin the line-up. The mean barriers are left null, as are those of each stack with no gap."}, "run_times": ["r²SCAN and HSE06 on the channel's crystal in our DFT code (8 atoms): 8 s on 16 vCPUs (Intel Xeon).", "melt, quench and vibrations of the glass with PET-MAD, 6 runs (105 atoms): 1,706 to 2,085 s each on 4 vCPUs (AMD EPYC).", "r²SCAN relaxation of the glass in our DFT code, 6 runs (105 atoms): 216 to 1,090 s each on 16 vCPUs (AMD EPYC, Intel Xeon).", "levels of the glass in our DFT code, once with HSE06 and twice with dielectric-dependent PBE0, 6 runs (105 atoms): 277 to 607 s each on 16 vCPUs (AMD EPYC, Intel Xeon).", "melt and quench of the insulator on the channel with PET-MAD, 10 runs (280 atoms): 683 to 3,486 s each on 16 vCPUs (AMD EPYC, Intel Xeon).", "r²SCAN relaxation of the stack in our DFT code, 10 runs (376 atoms): 367 to 874 s each on 16 vCPUs (AMD EPYC, Intel Xeon)."]}